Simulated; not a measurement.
{"formula": "Lu2O3", "space_group": "Ia-3", "property": "relaxed structure and ground state", "method": {"name": "PBE", "program": "dft", "in_general": "The crystal is relaxed with density functional theory in a plane-wave PAW code, using PBE, a GGA functional, with spin. DFT starts from a learned potential's guess (PET-MAD or PET-OMat) where that lies near the starting structure, and from the starting structure too where the guess goes far. A few collinear magnetic orders are tried wherever a moment survives, and the relaxation keeps the starting symmetry unless such an order lowers it. All this is at 0 K, for perfectly ordered crystals, without zero-point energy, spin–orbit coupling, a Hubbard U or long-range dispersion forces."}, "values": {"volume_Å3_per_atom": 14.24, "density_g_per_cm3": 9.28, "formation_energy_eV_per_atom": -3.52, "band_gap_eV": 3.56, "least_direct_gap_eV": 3.56, "magnetic_order": "none"}, "structure": {"cell": {"a": 10.443}, "sites": [["Lu", "8a", 0, 0, 0], ["Lu", "24d", 0.2831, 0, 0.25], ["O", "48e", 0.0975, 0.1417, 0.6298]], "relaxed_in": "PBE", "starting_structure": "a published one from the Crystallography Open Database, whose coordinates are uncertain", "before_relaxation": {"space_group": "Ia-3", "cell": {"a": 10.396}, "sites": [["Lu", "8a", 0, 0, 0], ["Lu", "24d", 0.28, 0, 0.25], ["O", "48e", 0.105, 0.135, 0.63]]}}, "measured": ["Measured at an unlisted temperature: a = 10.396 Å (Bommer, Zeitschrift für anorganische und allgemeine Chemie 241, 273, 1939; COD 1537844). Cells that old were often given in kX units, and so may be 0.2% too short. The relaxed volume is 1.4% larger. Only the cell is compared, since that entry's coordinates are uncertain."], "notes_on_the_results": {"notes": ["Relaxed Lu₂O₃: space group Ia-3, 40 atoms in the primitive cell, 14.24 Å³ per atom, 9.28 g/cm³", "Neighbours: Lu1 has 6 O at 2.25 Å [LuO₆ octahedron, angles 80 to 100°]. Lu2 has 6 O (2 at 2.21, 2 at 2.23 and 2 at 2.31 Å). O has 4 Lu at 2.21 to 2.31 Å. The shortest Lu–Lu distance is 3.46 Å.", "Formation energy: −3.520 eV per atom, from hcp Lu (space group P6_3/mmc) and O₂ molecules.", "Magnetism: no moments survive from a start with parallel spins.", "Band gap (PBE): 3.56 eV, direct, at Γ."]}, "run_times": {"this_calculation": ["The learned potential PET-MAD, first guess at the structure, which DFT may not use (40 atoms): 10 s on 4 vCPUs (Intel Xeon).", "PBE single point, 2 runs (40 atoms): 17 s (3×3×3 k-mesh, spin-polarised) and 17 s (4×4×4 k-mesh) on 4 vCPUs (AMD EPYC).", "PBE relaxation (40 atoms, 3×3×3 k-mesh, 6 steps): 19 s on 16 vCPUs (AMD EPYC).", "PBE single point with band energies (40 atoms, 3×3×3 k-mesh, bands at 25 k-points): 38 s on 16 vCPUs (AMD EPYC).", "PBE single point with band energies (40 atoms, 3×3×3 k-mesh, bands at 2 k-points): 16 s on 4 vCPUs (AMD EPYC).", "Together these used 19 vCPU-minutes."]}}